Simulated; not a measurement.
{"formula": "TiNbSbO6", "space_group": "P-1", "property": "dielectric response", "method": {"name": "r²SCAN perturbation theory, at 0 K", "program": "dft", "known_error": "In our tests against measurements, in r²SCAN, electronic permittivities over 5, in transition metals' compounds, were typically 16% too high (12 crystals), and static ones over 40 were from 6 to 130% too high, the largest worst (8, mostly measured at room temperature)."}, "notes": ["The indices and the reflectance, at normal incidence, hold well below the gap and above the vibrations, and the polarisability is by Clausius and Mossotti's relation. A single permittivity is a mean over directions, and the single index and the reflectance follow from the mean electronic permittivity. The principal indices are listed lowest first, and the birefringence is their spread.", "Tensors have x along a and y in the plane of a and b, and a Born tensor is that of the atom at its site's listed position, with a row for each direction of the field. An element's sites are numbered in the structure's order.", "The listed frequencies are harmonic, at Γ and transverse, with each degenerate set given once. Stability away from Γ wasn't calculated.", "The values leave out spin–orbit coupling.", "The remaining notes are on the crystal's structure and ground state.", "The gap in r²SCAN is typically 20 to 30% too narrow, by our tests."], "caution": "Some of these results are doubtful; see the notes after them.", "values": {"static_permittivity": 45.8, "electronic_permittivity": 5.88, "ionic_permittivity": 39.9, "refractive_index": 2.42, "principal_refractive_indices": [2.356, 2.402, 2.514], "birefringence": 0.157, "reflectance_below_the_gap": 0.173, "electronic_polarisability_Å3_per_formula_unit": 16.4, "static_permittivity_tensor": [[42.5, 3.1, -0.9], [3.1, 43.8, 27.3], [-0.9, 27.3, 51.0]], "electronic_permittivity_tensor": [[5.73, 0.16, 0.01], [0.16, 5.98, 0.34], [0.01, 0.34, 5.93]], "born_charges_e": [{"site": "Ti", "mean": 6.17, "tensor": [[6.64, 0.41, -0.07], [-0.06, 6.06, 0.41], [0.04, 0.42, 5.8]]}, {"site": "Nb", "mean": 7.1, "tensor": [[7.46, 0.17, -0.01], [0.67, 6.84, 0.49], [0.02, 0.16, 6.99]]}, {"site": "Sb", "mean": 4.2, "tensor": [[3.37, -0.01, -0.03], [-0.01, 4.74, 0.27], [-0.09, 0.51, 4.51]]}, {"site": "O1", "mean": -2.95, "tensor": [[-3.02, -1.99, 0.37], [-2.29, -4.0, 0.26], [0.19, 0.09, -1.81]]}, {"site": "O2", "mean": -2.8, "tensor": [[-2.83, 1.67, -0.44], [2.06, -3.7, 0.44], [-0.36, 0.31, -1.87]]}, {"site": "O3", "mean": -3.0, "tensor": [[-3.74, -1.44, -1.38], [-1.25, -2.34, -0.37], [-1.42, -0.16, -2.92]]}, {"site": "O4", "mean": -3.0, "tensor": [[-3.48, 1.2, 1.41], [0.93, -2.27, -0.16], [1.39, 0.07, -3.24]]}, {"site": "O5", "mean": -2.81, "tensor": [[-2.18, 0.24, -1.2], [0.9, -2.62, -0.7], [-1.19, -0.68, -3.63]]}, {"site": "O6", "mean": -2.91, "tensor": [[-2.21, -0.24, 1.37], [-0.96, -2.7, -0.64], [1.42, -0.73, -3.84]]}], "infrared_active_frequencies_cm-1": [73, 134, 150, 192, 202, 205, 234, 257, 275, 290, 326, 338, 356, 362, 399, 418, 448, 463, 500, 515, 601, 670, 732, 844], "permittivity_that_each_adds": [4.49, 1.08, 10.3, 0.99, 7.01, 1.38, 2.19, 4.64, 0.82, 1.79, 0.1, 0.52, 0.5, 0.13, 0.13, 0.76, 0.14, 0.94, 0.61, 0.42, 0.22, 0.6, 0.07, 0.08], "other_optical_frequencies_cm-1": [90, 114, 132, 152, 158, 184, 206, 225, 230, 250, 262, 280, 295, 307, 365, 395, 409, 433, 441, 451, 479, 540, 561, 607, 687, 744, 882], "highest_polar_longitudinal_frequency_cm-1": 896}, "structure": {"cell": {"a": 4.847, "b": 5.523, "c": 8.641, "alpha": 91.48, "beta": 106.28, "gamma": 90.81}, "sites": [["Ti", "2i", 0.0691, 0.3227, 0.152], ["Nb", "2i", 0.4107, 0.1816, 0.848], ["Sb", "2i", 0.3011, 0.7439, 0.5014], ["O", "2i", 0.0952, 0.9237, 0.7768], ["O", "2i", 0.1754, 0.4317, 0.7751], ["O", "2i", 0.2211, 0.6531, 0.0603], ["O", "2i", 0.3397, 0.1536, 0.0622], ["O", "2i", 0.3501, 0.4164, 0.3616], ["O", "2i", 0.4852, 0.0853, 0.6358]], "relaxed_in": "r²SCAN", "starting_structure": "a calculated one from the Materials Project"}, "ground_state": {"method": "r²SCAN", "program": "dft", "energy_above_hull_meV_per_atom": 7, "magnetic_order": "none"}, "notes_on_the_results": {"notes": ["The k-mesh may be coarse for the vibrations. It wasn't refined further, since a small error in their forces would change the static permittivity by under 4%.", "Of the 39.9 that the ions add to the mean permittivity, 10.3 comes from the vibration at 150 cm⁻¹ (kinetic energy 52% O and 41% Sb), 7.01 from that at 202 cm⁻¹ (61% O, 22% Ti and 16% Nb) and 4.64 from that at 257 cm⁻¹ (50% O, 24% Nb and 17% Sb). The lowest vibration that adds 0.1 or more is at 73 cm⁻¹ (58% Sb, 19% O and 16% Nb), and adds 4.49. The polar vibrations' mean frequency, weighted by what each adds and taken over inverse squares, is 150 cm⁻¹.", "The lowest optical vibration's kinetic energy is 58% Sb, 19% O and 16% Nb, and the highest one's 96% O.", "The structure's symmetry forbids piezoelectricity."]}, "run_times": {"this_property": ["r²SCAN DFPT Γ-point phonons, permittivity and Born charges with their ground state (18 atoms, 72 k-points, further k-points of its own for the field's response): 6 s on one H100 GPU."]}}